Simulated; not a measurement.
{"formula": "WB2", "space_group": "P6_3/mmc", "property": "vacancy", "of": {"defect": "W vacancy", "charge": 0}, "method": {"name": "r²SCAN supercell, relaxed in a fixed cell", "program": "dft", "known_error": "In 25 pure metals the vacancy's energy was 0.3 eV from the measured one on average and up to 1.1 eV off; no alloy or metallic compound was checked, and of magnetic compounds only two oxides, whose O vacancies were 0.3 and 0.9 eV too high."}, "notes": ["It is in a supercell of 108 atoms that repeats every 9.0 Å.", "In the compound the chemical potential of W is at most its element's, and wherever it is lower, the vacancy costs less by as much.", "The values leave out spin–orbit coupling.", "The remaining notes are on the crystal's structure and ground state.", "A real form can lie above another if it is made at high pressure or temperature. DFT can also misrank two forms, as r²SCAN puts rutile above anatase, and hcp Co above bcc."], "structure": {"cell": {"a": 3.01, "c": 13.971}, "sites": [["W", "4f", "1/3", "2/3", 0.6354], ["B", "2b", 0, 0, 0.25], ["B", "2c", "1/3", "2/3", 0.25], ["B", "4f", "1/3", "2/3", 0.0232]], "relaxed_in": "r²SCAN", "starting_structure": "a measured one from the Crystallography Open Database"}, "values": {"formation_energy_with_its_atom_put_in_its_element_eV": 1.6, "the_same_with_no_atom_moved_eV": 1.88, "element_as": "bcc W (space group Im-3m)", "change_of_net_moment_muB": 0.0}, "ground_state": {"method": "r²SCAN", "program": "dft", "energy_above_hull_meV_per_atom": 34, "magnetic_order": "none"}, "notes_on_the_results": {"notes": ["Relaxing moves the nearest atoms: 10 B by 0.05 Å inwards on average.", "A learned potential (PET-OMat) gave DFT its first guess, and found no other low minimum by pushing the atoms around this vacancy.", "The remaining notes are on the crystal's structure and ground state.", "The crystal lies 34 meV per atom above another structure of this formula, one from our own calculations in space group P6_3/mmc too but with its atoms arranged differently."]}, "run_times": {"this_property": ["The learned potential PET-OMat, relaxations of a supercell with a vacancy (107 atoms, 1 defect position): 46 s on 16 vCPUs (AMD EPYC).", "r²SCAN relaxation in a fixed cell, 2 runs (18 k-points): 43 s (108 atoms, 4 steps) and 57 s (107 atoms, 6 steps) on 16 vCPUs (AMD EPYC).", "r²SCAN single point, 5 runs: from 9 s (12 atoms, 2,205 k-points) to 3.4 min (107 atoms, 245 k-points) on 16 vCPUs (AMD EPYC), summing to 6.5 min.", "r²SCAN single point (12 atoms, 162 k-points): 5 s on 4 vCPUs (AMD EPYC).", "Together these used 2.4 vCPU-hours.", "Its runs, timed or not, include those on the perfect crystal, but not any shared ones behind its element's energy."]}}